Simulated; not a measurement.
{"formula": "CoC4N6", "space_group": "Pnnm", "property": "refractive index and optical absorption", "method": {"name": "r²SCAN by independent particles, moved to HSE06's gap, without excitons, local fields, phonons or spin–orbit coupling", "program": "dft", "known_error": "We have no test on magnets, and in our tests on 54 other crystals with direct gaps over 1.2 eV, it missed the refractive index measured below the gap by 3% on average."}, "notes": ["HSE06 can open a false gap in a magnetic chalcogenide, pnictide or intermetallic compound of V, Cr, Fe, Co or Ni that is really a metal, or make a real gap far too wide: in one of our tests three times the measured one.", "The onsets share the error of HSE06's gap. In our tests on 44 magnetic insulators of 3d metals, HSE06 missed the measured gap, mostly an edge of absorption, by 0.7 eV on average, and was usually too wide.", "The remaining notes are on the crystal's structure and ground state.", "r²SCAN can choose the wrong magnetic order, or give one to a crystal that really has none."], "caution": "Some of these results are doubtful; see the notes after them.", "structure": {"cell": {"a": 6.029, "b": 7.057, "c": 7.38}, "sites": [["Co", "2a", 0, 0, 0], ["C", "8h", 0.2516, 0.3392, 0.1529], ["N", "4g", 0.1837, 0.2664, 0], ["N", "8h", 0.1964, 0.8945, 0.205]], "relaxed_in": "r²SCAN", "starting_structure": "a measured one from the Crystallography Open Database"}, "values": {"refractive_index_at_long_wavelengths": 1.72, "electronic_permittivity": 2.95, "refractive_index_at_589_nm": 1.75, "refractive_index_at_589_nm_by_polarisation": {"along a": 1.54, "along b": 1.59, "along c": 2.06}, "birefringence_at_long_wavelengths": 0.496, "birefringence_at_589_nm": 0.524, "abbe_number": 35, "onset_of_direct_absorption_at_1_per_μm_eV": 4.12, "onset_above_band_gap_eV": 0.13, "onset_of_direct_absorption_at_10_per_μm_eV": 5.33, "direct_absorption_at_589_nm_per_μm": 0, "efficiency_of_an_ideal_solar_cell_0.5_μm_thick_by_direct_absorption_percent": 0.0}, "ground_state": {"method": "r²SCAN", "program": "dft", "energy_above_hull_meV_per_atom": 333, "magnetic_order": "ferromagnetic"}, "notes_on_the_results": {"notes": ["Every transition is moved up by 2.69 eV, which makes the least direct gap 4.06 eV, as in HSE06. The band gap in HSE06 is 3.98 eV, and without phonons nothing is absorbed between the two.", "The transition across r²SCAN's least direct gap, at Γ, is forbidden or nearly so: its Kane energy 2|p|²/m is under 0.01 eV. No transition at that point up to 3.0 eV higher has a mean Kane energy of 1 eV.", "The polarisations' onsets lie close together: their spread, from where one reaches 1 per μm to where all do, is 0.05 eV.", "Up to 11 eV, the mean ε₂, smoothed, has peaks of 0.44 at 4.3 eV, 2.4 at 5.5 eV and 5.3 at 9.1 eV.", "The shift exceeds the gap that it corrects, so the strength of the absorption near the edge is uncertain. Where that absorption is strong, the index is uncertain too, even at long wavelengths. In a magnet one shift for all transitions is crude, and those within an ion's own shell, which colour many such crystals, are missing.", "The remaining notes are on the crystal's structure and ground state.", "Without a U, the gap in r²SCAN of a compound with moments on an open d shell can be several times too narrow."]}, "run_times": {"this_property": ["HSE06 single point with band energies (22 atoms, 36 k-points, bands at 8 k-points, spin-polarised): 68 s on 16 vCPUs (AMD EPYC).", "r²SCAN single point with independent-particle optics, 2 runs (22 atoms, 120 k-points, spin-polarised): 36 s (1 k-point for the optics, 39 empty bands) and 4.9 min (77 empty bands) on 16 vCPUs (AMD EPYC).", "Together these used 1.8 vCPU-hours."]}}